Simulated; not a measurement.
{"formula": "SrHfVO5", "space_group": "C2/c", "property": "effective masses", "method": {"name": "r²SCAN+U without spin–orbit coupling or phonons, as the bare bands' conductivity masses, averaged over each edge's carriers at 300 K", "program": "The DFT code and BoltzTraP2 26.3.1"}, "notes": ["A carrier's mass is the harmonic mean over directions.", "The distance to the next band is the least at one k-point, among the states within 0.1 eV of the edge.", "A density-of-states mass is that of one band with both spins which would hold as many carriers.", "The moments are held in their order, which a real crystal may have lost at 300 K. Another order, even of nearly the same energy, can halve or double a heavy mass.", "These masses can depend strongly on the U, and with the same U two codes differed by a quarter in one of our tests. Real carriers in such a crystal may hop as small polarons, which are left out.", "Coordinates of k are in the reciprocal axes of the conventional cell.", "The remaining notes are on the crystal's structure and ground state.", "r²SCAN+U can choose the wrong magnetic order, or give one to a crystal that really has none.", "A U can give moments to a compound with one d electron that really has none, as it does the metal SrVO₃, and VO₂, whose ions really pair."], "caution": "Some of these results are doubtful; see the notes after them.", "values": {"electron_mass_mₑ": 2.2, "electron_masses_by_direction_mₑ": {"along b": 2.0, "at 2° from a": 2.0, "at 2° from the normal to the ab plane": 2.7}, "electron_density_of_states_mass_mₑ": 1.2, "effective_density_of_conduction_states_at_300_K_per_cm3": 3.5e+19, "conduction_bottom_at": "Γ", "distance_to_the_next_conduction_band_of_its_spin_eV": 0.15, "distance_to_the_conduction_bottom_of_the_other_spin_eV": 0.76, "hole_mass_mₑ": 3.8, "hole_masses_by_direction_mₑ": {"along b": 2.8, "at 17° from [101]": 3.1, "at 12° from [10−1]": 9.2}, "hole_density_of_states_mass_mₑ": 2.9, "effective_density_of_valence_states_at_300_K_per_cm3": 1.2e+20, "valence_top_at": "zone-boundary point k = (0, 1, 0)", "distance_to_the_next_valence_band_of_its_spin_eV": 0.19, "distance_to_the_valence_top_of_the_other_spin_eV": 2.28}, "structure": {"cell": {"a": 6.863, "b": 9.468, "c": 7.537, "beta": 112.28}, "sites": [["Sr", "4e", 0, 0.3279, 0.25], ["Hf", "4a", 0, 0, 0], ["V", "4e", 0, 0.6792, 0.25], ["O", "4e", 0, 0.0733, 0.25], ["O", "8f", 0.0953, 0.2053, 0.61], ["O", "8f", 0.1785, 0.4412, 0.915]], "relaxed_in": "r²SCAN+U (U = 1 eV on V)", "starting_structure": "a calculated one from the Alexandria database"}, "ground_state": {"method": "r²SCAN+U", "program": "dft", "energy_above_hull_meV_per_atom": 66, "magnetic_order": "ferromagnetic", "kind_of_order_is_decided_in_this_method": false}, "notes_on_the_results": {"notes": ["The gap of these bands, 0.81 eV, is well under HSE06's, 2.42, but HSE06 can overstate the gaps of such compounds, so either may be the nearer.", "The remaining notes are on the crystal's structure and ground state.", "The magnetic order is undecided, since the lowest states are too close to rank with confidence.", "The gap depends on the order: in r²SCAN+U and on the same k-points, another state, with opposed spins and no net moment, has a gap that is 0.31 eV wider."], "on_the_method": {"known_error": "We have no test on magnets or on bands as narrow as its holes', whose masses depend strongly on the functional and the U, and whose real carriers often hop as small polarons."}}, "run_times": {"this_property": ["r²SCAN+U single point with band energies, 5 runs (16 atoms, 180 k-points, spin-polarised): from 22 s (bands at 72 k-points) to 49 s (bands at 320 k-points) on 16 vCPUs (AMD EPYC), summing to 3.1 min.", "BoltzTraP2, band interpolation and Boltzmann transport (16 atoms, 4 bands, 413 irreducible k-points): 5 s on 4 vCPUs (AMD EPYC).", "Together these used 50 vCPU-minutes."]}}